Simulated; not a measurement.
{"formula": "Mg2Cu5Ga4", "space_group": "Fmmm", "property": "optical response and colour of a metal", "method": {"name": "r²SCAN", "program": "dft", "known_error": "In our tests on 21 metals, its reflectance near 633 nm missed the measured one by 4 percentage points in the median, but by 19 to 28 in copper, TiN and AuAl₂, and in an earlier test by 38 in VN."}, "notes": ["The spectrum is that of independent particles, without local fields or spin–orbit coupling. The free electrons' damping isn't calculated, but taken as 0.1 eV. The transitions between bands are smeared by 0.1 eV, and their lifetimes, which would smooth peaks and dips, are left out.", "A reflectance is a flat surface's at normal incidence, and the colour is that of its mirror reflection in daylight. They and ε are means over polarisations. The film is free-standing and has that mean ε, and the sunlight is AM1.5G. The sphere is far smaller than the wavelength, and a value for a range is a mean over photon energy.", "r²SCAN puts the filled d bands of Cu too high, so any transitions from them begin too low, in a true metal by some tenths of an eV.", "The lowest plasmon is taken as the first energy at which ε₁ rises through zero with an ε₂ under 2, or under 5 if that zero is sharp. The strongest peak of energy loss can lie far higher. Over 8 eV ε₁ often grazes zero, so the plasmon can be many eV wide, and another zero could have counted. Its energy hasn't been tested against measurement."], "structure": {"cell": {"a": 4.977, "b": 8.781, "c": 15.918}, "sites": [["Mg", "8i", 0, 0, 0.3212], ["Cu", "4a", 0, 0, 0], ["Cu", "8e", 0.25, 0.25, 0], ["Cu", "8f", 0.25, 0.25, 0.25], ["Ga", "16m", 0, 0.1575, 0.1273]], "relaxed_in": "r²SCAN", "starting_structure": "a calculated one from the Alexandria database"}, "values": {"unscreened_plasma_energy_of_free_electrons_eV": 5.22, "least_unscreened_plasma_energy_over_polarisations_eV": 4.54, "polarisation_of_plasmon_and_onset": "along b", "lowest_plasmon_eV": 13.28, "interband_onset_eV": null, "reflectance_percent": {"450 nm": 63, "550 nm": 70, "633 nm": 73, "650 nm": 73}, "permittivity_at_633_nm": {"ε1": -17, "ε2": 24}, "interband_ε2": {"0.5 eV": 40, "0.75 eV": 42, "1 eV": 58, "1.25 eV": 53, "1.5 eV": 39, "2 eV": 22, "3 eV": 12, "5 eV": 5.3}, "plasmonic_quality_−ε1/ε2_at_633_nm": 0.72, "colour_CIELAB": {"L*": 87, "a*": 0, "b*": 5, "C*": 5}, "sunlight_absorbed_by_an_opaque_piece_percent": 30, "daylight_through_a_10_nm_film_percent": 20, "width_of_hyperbolic_range_eV": 0.0, "absorption_of_a_small_sphere_in_water_um2_per_um3": {"400 to 700 nm": 15, "700 to 1350 nm": 3.0}, "mean_interband_ε2_from_800_to_2500_nm": 47}, "ground_state": {"method": "r²SCAN", "program": "dft", "energy_above_hull_meV_per_atom": 103, "magnetic_order": "none"}, "notes_on_the_results": {"notes": ["The free electrons' plasma energy is 5.22 eV (4.7 along a, 6.3 along b and 4.5 along c). The plasmon is given for light polarised along b, where the crystal conducts best. With the transitions between bands, the lowest plasmon lies at 13.28 eV, where that polarisation's ε₁ rises through zero and ε₂, with the free electrons' part, is 0.70.", "Up to 8 eV, the mean ε₂ of the transitions between bands has a local peak of 61 at 1.1 eV. For light polarised along b, the ε₂ of the transitions between bands is already over 1 at 0.3 eV, the lowest energy that is looked at, so no onset is given. A clear window, in which it stays under 1 just above the plasmon, is looked for only where the plasmon lies under 5 eV.", "At 633 nm, by axis, ε is −11 + 29i along a, −19 + 22i along b and −22 + 21i along c. Depending on the polarisation, it reflects 67% along a, 74% along b and 77% along c, a contrast of 10 points.", "The absorption of a small sphere of it in water has no strong, clear peak between 0.5 and 5 eV, but rises to 99 μm² per μm³ by 5 eV. The sphere's plasmon needs ε₁ near −3.5 and a small ε₂.", "From 0.50 eV to 1.63 eV, ε₁ is negative for one polarisation and positive for another. But to count as hyperbolic it has to be larger in size than ε₂ in both, and no such range is 0.05 eV wide. Within that stretch it comes nearest at 0.72 eV, where ε is −6.5 + 27i along a, −59 + 36i along b and 40 + 78i along c."]}, "run_times": {"this_property": ["r²SCAN single point with independent-particle optics (11 atoms, 324 k-points, 138 bands, k·p interpolation between the k-points): 4.0 min on 4 vCPUs (Intel Xeon)."]}}